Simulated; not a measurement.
{"formula": "Mg2AlCr3S8", "space_group": "R-3m", "property": "infrared spectrum", "method": {"name": "r²SCAN, from the harmonic vibrations at Γ and the Born charges, with those charges from Berry phases, and with the electronic permittivity in HSE06", "program": "dft", "known_error": "In our tests of r²SCAN on 200 measured infrared and Raman lines of 41 crystals, half of the frequencies were within 1.6% and nine in ten within 7%, soft ones worst, but no intensity was compared with a measurement; none of those tests was on a magnet."}, "notes": ["In our tests HSE06's electronic permittivity was 5% below the measured one in MnO, and 7 to 25% below PBEsol+U's in four oxides.", "By symmetry, the optical modes are 4A1g + 5Eg, seen in Raman spectra alone; 6A2u + 8Eu, seen in infrared spectra alone; and 2A1u + A2g, seen in neither.", "Only a few kinds of bond are examined in naming a mode's motion, so it may also stretch others.", "The lines are at their harmonic, transverse frequencies. Stability away from Γ wasn't calculated. Intensities are areas, averaged over directions and for a mole of the formula as it's written. A relative one has the largest as 100, and is null where symmetry forbids the line. Brackets give the direction of the field that is absorbed. Only the main shares of the kinetic energy are given.", "The remaining notes are on the crystal's structure and ground state.", "r²SCAN can choose the wrong magnetic order, or give one to a crystal that really has none."], "caution": "Some of these results are doubtful; see the notes after them.", "structure": {"cell": {"a": 7.209, "c": 17.569}, "sites": [["Mg", "6c", 0, 0, 0.3759], ["Al", "3a", 0, 0, 0], ["Cr", "9d", 0.5, 0, 0.5], ["S", "6c", 0, 0, 0.2377], ["S", "18h", 0.1499, 0.8501, 0.0872]], "relaxed_in": "r²SCAN", "starting_structure": "a calculated one from the Materials Project"}, "values": {"infrared_active_lines": 14, "strongest_line_cm-1": 306, "its_intensity_km_per_mol": 1391, "total_intensity_km_per_mol": 5682, "highest_polar_longitudinal_frequency_cm-1": 438, "lines": [{"frequency_cm-1": 132, "symmetry": "A1u", "relative_intensity": null, "raman_active": false, "kinetic_energy": "Cr 55%, S 45%"}, {"frequency_cm-1": 135, "symmetry": "Eu (⊥ c)", "relative_intensity": 0, "raman_active": false, "kinetic_energy": "S 48%, Cr 37%"}, {"frequency_cm-1": 154, "symmetry": "Eu (⊥ c)", "relative_intensity": 7, "raman_active": false, "kinetic_energy": "S 39%, Mg 29%, Cr 29%"}, {"frequency_cm-1": 158, "symmetry": "A2u (∥ c)", "relative_intensity": 0, "raman_active": false, "kinetic_energy": "S 41%, Mg 31%, Al 17%"}, {"frequency_cm-1": 183, "symmetry": "Eg", "relative_intensity": null, "raman_active": true, "kinetic_energy": "S 56%, Mg 44%"}, {"frequency_cm-1": 188, "symmetry": "A1g", "relative_intensity": null, "raman_active": true, "kinetic_energy": "Mg 54%, S 46%"}, {"frequency_cm-1": 205, "symmetry": "Eu (⊥ c)", "relative_intensity": 3, "raman_active": false, "kinetic_energy": "Cr 58%, S 23%, Al 19%"}, {"frequency_cm-1": 216, "symmetry": "Eg", "relative_intensity": null, "raman_active": true, "kinetic_energy": "S 94%"}, {"frequency_cm-1": 230, "symmetry": "A2g", "relative_intensity": null, "raman_active": false, "kinetic_energy": "S 100%"}, {"frequency_cm-1": 244, "symmetry": "Eg", "relative_intensity": null, "raman_active": true, "kinetic_energy": "S 100%"}, {"frequency_cm-1": 292, "symmetry": "Eg", "relative_intensity": null, "raman_active": true, "kinetic_energy": "S 91%"}, {"frequency_cm-1": 292, "symmetry": "Eu (⊥ c)", "relative_intensity": 0, "raman_active": false, "kinetic_energy": "S 54%, Cr 40%"}, {"frequency_cm-1": 295, "symmetry": "A1g", "relative_intensity": null, "raman_active": true, "kinetic_energy": "S 92%"}, {"frequency_cm-1": 297, "symmetry": "A1u", "relative_intensity": null, "raman_active": false, "kinetic_energy": "S 55%, Cr 45%"}, {"frequency_cm-1": 300, "symmetry": "Eu (⊥ c)", "relative_intensity": 39, "raman_active": false, "kinetic_energy": "S 67%, Cr 20%", "motion": "stretches Al–S"}, {"frequency_cm-1": 302, "symmetry": "A2u (∥ c)", "relative_intensity": 2, "raman_active": false, "kinetic_energy": "Cr 55%, Mg 24%, S 17%"}, {"frequency_cm-1": 306, "symmetry": "Eu (⊥ c)", "relative_intensity": 100, "raman_active": false, "kinetic_energy": "S 55%, Cr 45%"}, {"frequency_cm-1": 314, "symmetry": "A2u (∥ c)", "relative_intensity": 39, "raman_active": false, "kinetic_energy": "Cr 68%, S 30%"}, {"frequency_cm-1": 327, "symmetry": "A2u (∥ c)", "relative_intensity": 63, "raman_active": false, "kinetic_energy": "Al 44%, S 30%, Mg 15%"}, {"frequency_cm-1": 329, "symmetry": "Eu (⊥ c)", "relative_intensity": 15, "raman_active": false, "kinetic_energy": "Mg 46%, Al 26%, Cr 25%"}, {"frequency_cm-1": 375, "symmetry": "A2u (∥ c)", "relative_intensity": 50, "raman_active": false, "kinetic_energy": "S 65%", "motion": "stretches Mg–S"}, {"frequency_cm-1": 380, "symmetry": "A1g", "relative_intensity": null, "raman_active": true, "kinetic_energy": "S 69%, Mg 31%", "motion": "stretches Mg–S"}, {"frequency_cm-1": 382, "symmetry": "Eg", "relative_intensity": null, "raman_active": true, "kinetic_energy": "S 59%, Mg 41%", "motion": "stretches Mg–S"}, {"frequency_cm-1": 389, "symmetry": "A1g", "relative_intensity": null, "raman_active": true, "kinetic_energy": "S 92%", "motion": "stretches Mg–S"}, {"frequency_cm-1": 392, "symmetry": "Eu (⊥ c)", "relative_intensity": 89, "raman_active": false, "kinetic_energy": "S 58%", "motion": "stretches Mg–S and Al–S"}, {"frequency_cm-1": 394, "symmetry": "A2u (∥ c)", "relative_intensity": 0, "raman_active": false, "kinetic_energy": "S 65%, Al 21%", "motion": "stretches Al–S"}]}, "ground_state": {"method": "r²SCAN", "program": "dft", "energy_above_hull_meV_per_atom": 1, "magnetic_order": "antiferromagnetic"}, "notes_on_the_results": {"notes": ["The second strongest line, at 392 cm⁻¹, is 89% as strong as the strongest, so a small error could make them change places.", "The Born charges, as means over directions and each element's atoms, are 2.25 for Mg, 2.98 for Al, 2.22 for Cr and −1.77 for S. A line's dipole needn't follow from the mean Born charges, since their principal values run from 2.13 to 4.67 for Al and from 1.28 to 3.76 for Cr.", "The remaining notes are on the crystal's structure and ground state.", "Without a U, the gap in r²SCAN of a compound with moments on an open d shell can be several times too narrow."]}, "run_times": {"this_property": ["r²SCAN finite-difference Γ-point phonons with their ground state (28 atoms, 32 k-points, spin-polarised): 4.7 min on 16 vCPUs (AMD EPYC).", "r²SCAN single point with Berry-phase polarisation, 12 runs (28 atoms, 4×4×4 k-mesh, spin-polarised): 10 to 45 s each on 16 vCPUs (AMD EPYC), summing to 6.1 min.", "HSE06 single point (28 atoms, 16 k-points, spin-polarised): 43 s on 16 vCPUs (AMD EPYC).", "HSE06 DFPT permittivity and Born charges with their ground state (28 atoms, 16 k-points, further k-points of its own for the field's response, spin-polarised): 8.1 min on 32 vCPUs (AMD EPYC).", "Together these used 7.4 vCPU-hours."]}}